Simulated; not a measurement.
{"formula": "Sr2ZnRuO5", "space_group": "Cmc2_1", "property": "band gap and magnetic moments under pressure", "method": {"name": "r²SCAN, from cells of slightly less and more volume with the shape and atoms relaxed, at 0 K", "program": "dft", "known_error": "In our tests of r²SCAN on nine mostly stiff crystals without moments, the gap's dE/d ln V was on average 1.0 eV from the measured one and its dE/dP 7 meV per GPa, though a soft crystal's error per GPa can be many times that, and those tests say nothing of a magnet's slopes."}, "notes": ["The remaining notes are on the crystal's structure and ground state.", "r²SCAN can choose the wrong magnetic order, or give one to a crystal that really has none."], "caution": "Some of these results are doubtful; see the notes after them.", "values": {"gap_slope_with_pressure_meV_per_GPa": -8.4, "gap_slope_with_log_volume_eV": 0.77, "least_direct_gap_slope_with_log_volume_eV": 0.88, "log_moment_slope_with_log_volume": 0.41, "hydrostatic_bulk_modulus_GPa": 91.1}, "structure": {"cell": {"a": 3.313, "b": 14.078, "c": 10.117}, "sites": [["Sr", "4a", 0, 0.1112, 0], ["Sr", "4a", 0, 0.1312, 0.3967], ["Zn", "4a", 0, 0.4577, 0.2346], ["Ru", "4a", 0, 0.2152, 0.6797], ["O", "4a", 0, 0.071, 0.6488], ["O", "4a", 0, 0.2823, 0.0563], ["O", "4a", 0, 0.3016, 0.3046], ["O", "4a", 0, 0.3507, 0.6919], ["O", "4a", 0, 0.4991, 0.91]], "relaxed_in": "r²SCAN", "starting_structure": "a calculated one from the Alexandria database"}, "ground_state": {"method": "r²SCAN", "program": "dft", "energy_above_hull_meV_per_atom": 63, "band_gap_eV": 1.04, "magnetic_order": "antiferromagnetic"}, "notes_on_the_results": {"notes": ["With 2% less and more volume (steps of 0.02 in ln V), and the shape and atoms relaxed, in the same magnetic order, the pressure changes by +1.86 and −1.78 GPa, which is a bulk modulus of 91.1 GPa. Each 1% of volume changes a by 0.19%, b by 0.43% and c by 0.38%.", "The r²SCAN gap changes by −19 meV when squeezed and by +12 meV when stretched, so dE/d ln V is 0.77 eV and dE/dP is −8.4 meV per GPa. The two sides differ, so that slope is rough.", "The least direct gap changes by −20 meV when squeezed and by +15 meV when stretched, so its dE/d ln V is 0.88 eV and its dE/dP is −9.6 meV per GPa.", "The integral of the spin density's size, which is 0.22 μB per atom, changes by −0.89% when squeezed and by +0.74% when stretched, so d ln m/d ln V is 0.41.", "A slope of under 1 eV in the volume is within the method's error, so even its sign is unsure.", "The remaining notes are on the crystal's structure and ground state.", "Without a U, the gap in r²SCAN of a compound with moments on an open d shell can be several times too narrow.", "The ground state leaves out spin–orbit coupling, which is strong on Ru, and can change or remove the moments, and with them the order and any gap."]}, "run_times": {"this_property": ["r²SCAN relaxation in a fixed cell, 9 runs (36 atoms, 90 k-points, spin-polarised): from 2.1 min (3 steps) to 5.1 min (7 steps) on 16 vCPUs (AMD EPYC), summing to 30 min.", "r²SCAN single point with band energies, 3 runs (36 atoms, 90 k-points, spin-polarised): from 66 s to 88 s (both of those: bands at 30 k-points) on 16 vCPUs (AMD EPYC), summing to 4.0 min.", "Together these used 9.2 vCPU-hours."]}}